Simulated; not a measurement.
{"formula": "Y3MnFe8", "space_group": "R3m", "property": "plasma frequency and Fermi velocity", "method": {"name": "r²SCAN", "program": "The DFT code and BoltzTraP2 26.3.1", "known_error": "In our tests on 28 metals, its plasma frequencies missed the measured ones by 13% in the median and were mostly too high, most of all in the magnets Fe and FeSn, at 1.7 and 2.6 times the measured."}, "notes": ["BoltzTraP2 interpolated the bands from 132 irreducible k-points. The sums over the Fermi surface are at 300 K, without spin–orbit coupling. The plasma frequency is Drude's, unscreened. All electrons are taken to have one mean free path λ, which isn't calculated. Correlations that make electrons heavier are left out.", "These are the figures of the magnetic order that is given, and can change much with that order.", "The remaining notes are on the crystal's structure and ground state.", "r²SCAN puts the magnetic metals Cr, Fe and Co too low in energy beside many of their compounds, so one that has been made can seem unstable, most of all where that element is among its competing phases.", "r²SCAN can give a metal moments that are too large, or that the real one lacks, and can choose the wrong order."], "structure": {"cell": {"a": 5.13, "c": 24.906}, "sites": [["Y", "3a", 0, 0, 0], ["Y", "3a", 0, 0, 0.1285], ["Y", "3a", 0, 0, 0.5099], ["Mn", "3a", 0, 0, 0.6328], ["Fe", "3a", 0, 0, 0.3171], ["Fe", "3a", 0, 0, 0.8175], ["Fe", "9b", 0.1671, 0.8329, 0.9019], ["Fe", "9b", 0.169, 0.831, 0.3976]], "relaxed_in": "r²SCAN", "starting_structure": "a calculated one from the Alexandria database"}, "values": {"plasma_frequency_eV": 2.7, "rms_fermi_velocity_1e5_m_per_s": 2.01, "resistivity_times_mean_free_path_1e-16_ohm_m2": 19.3, "lowest_plasma_frequency_eV": 2.46, "highest_plasma_frequency_eV": 2.81, "resistivity_times_mean_free_path_along_best_axis_1e-16_ohm_m2": 18.8, "resistivity_times_mean_free_path_along_worst_axis_1e-16_ohm_m2": 20.4, "spin_polarisation_of_current_percent": 58}, "ground_state": {"method": "r²SCAN", "program": "dft", "energy_above_hull_meV_per_atom": 91, "magnetic_order": "ferrimagnetic"}, "notes_on_the_results": {"notes": ["The plasma frequency is 2.81 eV in the ab plane and 2.46 along c, with a root mean square of 2.70.", "The resistivity times λ is 18.8 × 10⁻¹⁶ Ω m² in the ab plane and 20.4 along c, with a harmonic mean of 19.3.", "The mean plasma frequency is 2.39 eV for the majority spin and 1.24 eV for the minority spin, which add in squares. In these sums the two spins have 0.15 and 0.93 states per eV and atom, with root-mean-square velocities of 4.75 and 1.00 × 10⁵ m/s. With one relaxation time, the current's spin polarisation is 58%, in favour of the majority spin."]}, "run_times": {"this_property": ["r²SCAN single point with band energies, 3 runs (12 atoms, 512 k-points, spin-polarised): from 24 s (bands at 58 k-points) to 49 s (bands at 320 k-points) on 16 vCPUs (AMD EPYC), summing to 97 s.", "BoltzTraP2, band interpolation and Boltzmann transport, 2 runs (12 atoms, 17 bands): 10 s (58 irreducible k-points) and 10 s (132 irreducible k-points) on 4 vCPUs (Intel Xeon).", "Together these used 27 vCPU-minutes."]}}